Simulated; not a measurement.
{"formula": "Zr3RhIrAuZn3", "space_group": "P-6", "property": "electric field gradients and quadrupole couplings", "method": {"name": "r²SCAN", "program": "dft", "known_error": "These runs use's own PAW data, which differ from the ground state's."}, "notes": ["The gradients are for atoms at rest. Vzz is the tensor's principal value of largest size. A coupling is the size of eQVzz/h, for the isotope's tabulated quadrupole moment Q (Stone, IAEA, INDC(NDS)-0833, 2021).", "Spin–orbit coupling is left out, which can move the gradients at and beside Ir and Au. In our tests it moved some heavy elements' by next to nothing, and Bi's in Bi₂Se₃ by over half."], "caution": "Some of these results are doubtful; see the notes after them.", "structure": {"cell": {"a": 7.301, "c": 3.361}, "sites": [["Zr", "3j", 0.0719, 0.3349, 0], ["Rh", "1b", 0, 0, 0.5], ["Ir", "1d", "1/3", "2/3", 0.5], ["Au", "1e", "2/3", "1/3", 0], ["Zn", "3k", 0.3916, 0.332, 0.5]], "relaxed_in": "r²SCAN", "starting_structure": "a calculated one from the Open Quantum Materials Database"}, "values": {"sites": {"Zr": {"Vzz_1e21_V_per_m2": 4.73, "asymmetry": 0.49, "isotope": "91Zr", "quadrupole_coupling_size_MHz": 20.1, "highest_NQR_line_MHz": 5.8}, "Rh": {"Vzz_1e21_V_per_m2": 12.9, "asymmetry": 0.0}, "Ir": {"Vzz_1e21_V_per_m2": 36.6, "asymmetry": 0.0, "isotope": "191Ir", "quadrupole_coupling_size_MHz": 723, "highest_NQR_line_MHz": 361}, "Au": {"Vzz_1e21_V_per_m2": 22.6, "asymmetry": 0.0, "Vzz_axis": "along c", "isotope": "197Au", "quadrupole_coupling_size_MHz": 299, "highest_NQR_line_MHz": 149}, "Zn": {"Vzz_1e21_V_per_m2": 3.12, "asymmetry": 0.72, "isotope": "67Zn", "quadrupole_coupling_size_MHz": 9.2, "highest_NQR_line_MHz": 2.55}}}, "ground_state": {"method": "r²SCAN", "program": "dft", "energy_above_hull_meV_per_atom": 12, "magnetic_order": "none"}, "notes_on_the_results": {"notes": ["By Löwdin's projections in the DFT code, Au's d orbitals hold 9.67 electrons, and dxy + dx²−y² − (dxz + dyz)/2 − dz² is −0.06, with z along the axis of Vzz. These counts move charge from anions to cations, so they compare only between sites with like neighbours, and to about 0.03 electron. A positive imbalance makes Vzz more positive, but uneven p orbitals, which aren't counted, often outweigh it.", "The gradient at Au is less sure than the known error says. Those of linear gold(I) were 11 to 38% too small, and those of square-planar gold(III) up to 1.9 mm/s off, most of all where the measured one is near zero.", "The gradient at Ir is less sure than the known error says.", "At Zr, Rh, Ir and Zn, a coarser mesh of k-points may change the gradient by up to a quarter, or by 0.04 × 10²¹ V/m² where it is small."]}, "run_times": {"this_property": ["r²SCAN single point with electric field gradients (9 atoms, 2,904 k-points): 7.1 min on 4 vCPUs (Intel Xeon).", "r²SCAN single point with electric field gradients on a coarser k-mesh as a check (9 atoms, 1,425 k-points): 86 s on 4 vCPUs (Intel Xeon).", "r²SCAN single point (9 atoms, 735 k-points): 34 s on 4 vCPUs (AMD EPYC).", "Together these used 36 vCPU-minutes."]}}